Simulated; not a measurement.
{"formula": "Zr5Ti2In5", "space_group": "C2/m", "property": "magnetic ground state among collinear orders", "method": {"name": "r²SCAN", "program": "dft", "known_error": "On metals with no moment on V to Ni or in an f shell in our tests, it told rightly whether a magnet has a net moment or is an antiferromagnet in 4 of 7, gave moments to 7 of 18 that have no magnetic order, and made weak magnets' moments several times too large. Its competing phases and elements may have used any of our builds. Put on one zero, their energies agreed within 0.13 meV per atom in nine of ten, but about one magnetic run in fifty ended in another state."}, "notes": ["The moments are spins alone, and a site's is that within a sphere whose radius is about 0.4 of its atom's shortest bond.", "A label such as Zr2 counts that element's sites, in the structure's order.", "r²SCAN can give a metal moments that are too large, or that the real one lacks, and can choose the wrong order."], "caution": "Some of these results are doubtful; see the notes after them.", "structure": {"cell": {"a": 15.265, "b": 3.372, "c": 11.413, "beta": 118.37}, "sites": [["Zr", "2a", 0, 0, 0], ["Zr", "4i", 0.0708, 0, 0.754], ["Zr", "4i", 0.2638, 0, 0.255], ["Ti", "4i", 0.1718, 0, 0.5065], ["In", "2d", 0, 0.5, 0.5], ["In", "4i", 0.3288, 0, -0.0035], ["In", "4i", 0.3949, 0, 0.7323]], "relaxed_in": "r²SCAN", "starting_structure": "a calculated one from the Alexandria database"}, "values": {"magnetic_order": "antiferromagnetic", "kind_of_order_is_decided_in_this_method": true, "net_moment_μB_per_formula_unit": 0.0, "site_moments_μB": {"Zr2": [0.06, -0.06], "Ti": [0.94, -0.94]}, "list_of_orders": [{"order": "the ground state's order (spins opposed in half of the Ti–Ti pairs at 2.99 Å, none at 5.17 Å and none at 10.17 Å)", "energy_meV_per_magnetic_atom": -47}, {"order": "spins opposed in half of the Ti–Ti pairs at 2.99 Å, none at 5.17 Å and all at 10.17 Å", "energy_meV_per_magnetic_atom": -47}, {"order": "spins opposed in half of the Ti–Ti pairs at 2.99 Å, all at 5.17 Å and none at 10.17 Å", "energy_meV_per_magnetic_atom": -47}, {"order": "spins opposed in none of the Ti–Ti pairs at 2.99 Å, all at 5.17 Å and none at 10.17 Å (0.2 μB on Ti)", "energy_meV_per_magnetic_atom": -1.9}, {"order": "parallel spins (0.1 μB on Ti)", "energy_meV_per_magnetic_atom": 0}]}, "ground_state": {"method": "r²SCAN", "program": "dft", "energy_above_hull_meV_per_atom": 74}, "notes_on_the_results": {"notes": ["By their coarse meshes of k-points, the list's energies can be several meV off.", "Spins are opposed in half of the Ti–Ti pairs at 2.98 Å and in all at 3.37 Å. The spins form (110) layers 1.1 to 2.1 Å apart, two up and two down.", "This is the lowest state found from 21 collinear starts. The list's distances and energies, per Ti, are from rougher runs with fewer k-points, on one structure close to the final one. With the two compared states relaxed and with the full k-points, this state lies 65 meV per Ti below parallel spins.", "In its magnetic order, a distortion strains the crystal by up to 0.2% and shifts atoms by up to 0.03 Å, which is averaged out in the structure that is given."]}}